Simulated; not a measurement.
{"formula": "U3Cu3Sn4", "space_group": "I-43d", "property": "electric field gradients and quadrupole couplings", "method": {"name": "r²SCAN", "program": "dft", "known_error": "In our tests on 74 crystals, none a known magnet or with a U, 83 quadrupole couplings lay typically 10% from the measured ones, but small ones can be far off, and in four salts with nearly degenerate d orbitals Fe's Mössbauer splittings were mostly 1.6 to 3 times too large."}, "notes": ["The gradients are for atoms at rest. Vzz is the tensor's principal value of largest size. A coupling is the size of eQVzz/h, for the isotope's tabulated quadrupole moment Q (Stone, IAEA, INDC(NDS)-0833, 2021).", "Spin–orbit coupling is left out, which can move the gradients at and beside U and Sn. In our tests it moved some heavy elements' by next to nothing, and Bi's in Bi₂Se₃ by over half.", "The remaining notes are on the crystal's structure and ground state.", "A partly filled 5f shell has several states in r²SCAN, and a calculation can end in one that is up to 0.1 eV per atom above the lowest, with another gap and another ranking of the magnetic orders. In our tests, r²SCAN's volumes for metals with moments on uranium ran from 4% too small to 7% too large.", "DFT can miss strong correlation in the 5f bands of uranium, so the real states at the Fermi level may be quite different.", "r²SCAN can give a metal moments that are too large, or that the real one lacks, and can choose the wrong order."], "caution": "Some of these results are doubtful; see the notes after them.", "structure": {"cell": {"a": 9.615}, "sites": [["U", "12a", 0.375, 0, 0.25], ["Cu", "12b", 0.875, 0, 0.25], ["Sn", "16c", 0.0812, 0.0812, 0.0812]], "relaxed_in": "r²SCAN", "starting_structure": "a calculated one from the Materials Project"}, "values": {"sites": {"U": {"Vzz_1e21_V_per_m2": null}, "Cu": {"Vzz_1e21_V_per_m2": -0.69, "asymmetry": 0.52, "isotope": "63Cu", "quadrupole_coupling_size_MHz": 3.65, "highest_NQR_line_MHz": 1.91}, "Sn": {"Vzz_1e21_V_per_m2": 2.94, "asymmetry": 0.59}}}, "ground_state": {"method": "r²SCAN", "program": "dft", "energy_above_hull_meV_per_atom": 0, "magnetic_order": "antiferromagnetic"}, "notes_on_the_results": {"notes": ["In 10²¹ V/m², Vzz comes out as +7.66 (asymmetry 0.21) at U. That isn't given as a value, since the f shell may be partly filled, and this calculation can't be relied on for which of its orbitals are filled.", "By Löwdin's projections, Cu's d orbitals hold 9.65 electrons, and dxy + dx²−y² − (dxz + dyz)/2 − dz² is 0.00, with z along the axis of Vzz. These counts move charge from anions to cations, so they compare only between sites with like neighbours, and to about 0.03 electron. A positive imbalance makes Vzz more positive, but uneven p orbitals, which aren't counted, often outweigh it.", "At Sn, a coarser mesh of k-points may change the gradient by up to a quarter, or by 0.04 × 10²¹ V/m² where it is small.", "The gradients are those of the magnetic state, whose order, uneven filling of the orbitals or slight distortion can give a site a gradient or an asymmetry that the structure's symmetry forbids. Where it makes a site's atoms differ, the largest is given. Vzz runs from −0.69 to −0.15 at Cu, from +4.50 to +7.66 at U and from −1.43 to +2.94 at Sn. An NQR line leaves out the hyperfine field of that order, which would split it.", "The remaining notes are on the crystal's structure and ground state.", "The ground state's moments on uranium are the spins alone, without the orbital moments that spin–orbit coupling brings. The real moments on uranium, and their order, may be quite different, and in many such metals they vanish.", "In its magnetic order, a distortion strains the crystal by up to 0.9% and shifts atoms by up to 0.03 Å, which is averaged out in the structure that is given."]}, "run_times": {"this_property": ["r²SCAN single point with electric field gradients, 2 runs (20 atoms, spin-polarised): 16 min (6×6×6 k-mesh) and 88 min (8×8×8 k-mesh) on 16 vCPUs (AMD EPYC).", "r²SCAN single point (20 atoms, 6×6×6 k-mesh, spin-polarised): 13 min on 16 vCPUs (AMD EPYC).", "Together these used 31 vCPU-hours."]}}